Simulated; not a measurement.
{"formula": "MgInCr4Se8", "space_group": "F-43m", "property": "lattice thermal conductivity", "of": {"temperature_K": 600}, "method": {"name": "the phonons' Boltzmann equation with three-phonon, four-phonon and isotope scattering but none by electrons or spins, and wave-like tunnelling between branches, on forces from r²SCAN", "program": "The DFT code, phono3py 4.13 and FourPhonon 1.3, with our own scripts for the force constants", "known_error": "In our test on six metals, against the lattice's part in published calculations that have the electrons' scattering, three came within 15% and three were about 2 to 4 times too high, and four carbides and nitrides that we checked for their high values were 4 to 9 times too high."}, "notes": ["The crystal is taken as perfectly ordered, and any mixing of its elements on one kind of site, as in a solid solution, would usually lower the conductivity, and greatly if their masses differ widely.", "The conductivity is a mean over directions, for the perfect lattice as it is at 0 K, whether or not that survives to this temperature.", "The force constants were fitted to the forces in 56 randomly displaced supercells, without the long-range forces of Born charges, which need a gap.", "The forces are those of the ferromagnetic state that was calculated, at 0 K. Heat that the spins carry is left out, and so is their scattering of phonons. That scattering would lower the lattice's part, above all where the spins are disordered.", "In r²SCAN the crystal has no gap, or one of under 0.1 eV. Heat that electrons carry, which is most of a good metal's, is left out, and so is their scattering of phonons. In our test, InAs, InSb and black phosphorus, whose calculated gaps are under 0.1 eV, came within 13% of their measured conductivities. Cu, TiC and θ-TaN came within 15% of the lattice's part in published calculations that have that scattering, but W was 4 times as high. Al was about 2 to 3.5 times as high as published even without it. TiN, HfN, TaC and NbC, which were checked for their high values, were 4 to 9 times as high as published lattice parts.", "The strongest bonds set the cubic forces' share, which says little of a loosely held atom.", "The carriers' medians are weighted by the heat that each mode carries, and that of the free path needn't be the product of the other two. These medians follow whichever modes still carry the heat, so more scattering can raise them.", "Branches are counted from the lowest at each wavevector.", "The phonons' mesh has 729 wavevectors, and a listed mode's share of the heat is that of all its equivalent wavevectors together. The modes nearest Γ also stand for the longer waves that the mesh misses, so their shares, and those of the lowest frequencies, depend on the mesh.", "Tunnelling between branches is in the conductivity, and is left out of the shares of the heat and of the medians.", "An element's sites are numbered in the order in which the structure lists them.", "The heat capacity and the diffusivity too are the vibrations' alone.", "The supercells' electrons are smeared by 0.2 eV, which weakens any anomaly that comes from the Fermi surface.", "Wavevectors q are in the reciprocal axes of the conventional cell.", "The remaining notes are on the crystal's structure and ground state.", "Without a U, r²SCAN can turn an insulating sulfide or selenide with moments into a metal, as r²SCAN did GaV₄S₈ in our tests, though most such metals had no gap in HSE06 either.", "r²SCAN can give a metal moments that are too large, or that the real one lacks, and can choose the wrong order."], "caution": "Some of these results are doubtful; see the notes after them.", "structure": {"cell": {"a": 10.819}, "sites": [["Mg", "4a", 0, 0, 0], ["In", "4c", 0.25, 0.25, 0.25], ["Cr", "16e", 0.6277, 0.6277, 0.6277], ["Se", "16e", 0.3897, 0.3897, 0.3897], ["Se", "16e", 0.8633, 0.8633, 0.8633]], "relaxed_in": "r²SCAN", "starting_structure": "a guess, made by putting other elements into another crystal's structure, and relaxing or resizing it with learned potentials"}, "values": {"conductivity_W_per_m_K": 3.0, "isotopically_pure_conductivity_W_per_m_K": 3.1, "conductivity_in_100_nm_grains_W_per_m_K": 2.0, "frequency_below_which_heat_is_carried_in_100_nm_grains_cm-1": {"50%": 49, "90%": 110}, "percent_of_heat_by_the_lowest_three_branches_in_100_nm_grains": 73, "lattice_thermal_diffusivity_mm2_per_s": 1.7, "isochoric_heat_capacity_MJ_per_m3_K": 1.8, "heat_carriers": {"median_free_path_nm": 40, "median_speed_km_per_s": 2.3, "median_lifetime_ps": 15, "percent_of_heat_capacity_that_carries_half_the_heat": 0.76}, "frequency_below_which_heat_is_carried_cm-1": {"50%": 43, "90%": 96}, "percent_of_heat_by_frequency_cm-1": {"0 to 20": 14, "20 to 40": 32, "40 to 60": 30, "60 to 80": 8, "80 to 100": 7, "100 to 120": 4, "120 to 140": 2, "over 140": 3}, "percent_of_heat_by_branch": {"1": 22, "2": 34, "3": 25, "4": 1, "5": 3, "6": 2, "7 to 42": 12}, "modes_that_carry_the_most_heat": [{"branch": 3, "at": "q = (1/9, 1/9, 1/9)", "equivalent_wavevectors": 8, "frequency_cm-1": 28, "speed_km_per_s": 4.6, "lifetime_ps": 39, "percent_of_heat": 7.6}, {"branch": 3, "at": "q = (1/3, 1/9, 1/9)", "equivalent_wavevectors": 24, "frequency_cm-1": 49, "speed_km_per_s": 4.1, "lifetime_ps": 13, "percent_of_heat": 4.3}, {"branch": 1, "at": "q = (2/9, 0, 0)", "equivalent_wavevectors": 6, "frequency_cm-1": 18, "speed_km_per_s": 2.6, "lifetime_ps": 84, "percent_of_heat": 3.5}, {"branch": 2, "at": "q = (2/9, 0, 0)", "equivalent_wavevectors": 6, "frequency_cm-1": 18, "speed_km_per_s": 2.6, "lifetime_ps": 84, "percent_of_heat": 3.5}, {"branch": 3, "at": "q = (2/9, 2/9, 0)", "equivalent_wavevectors": 12, "frequency_cm-1": 43, "speed_km_per_s": 4.1, "lifetime_ps": 19, "percent_of_heat": 3.4}, {"branch": 2, "at": "q = (1/3, 1/9, 1/9)", "equivalent_wavevectors": 24, "frequency_cm-1": 27, "speed_km_per_s": 2.3, "lifetime_ps": 31, "percent_of_heat": 3.3}, {"branch": 2, "at": "q = (1/9, 1/9, 1/9)", "equivalent_wavevectors": 8, "frequency_cm-1": 12, "speed_km_per_s": 2.0, "lifetime_ps": 82, "percent_of_heat": 3.1}, {"branch": 1, "at": "q = (1/9, 1/9, 1/9)", "equivalent_wavevectors": 8, "frequency_cm-1": 12, "speed_km_per_s": 2.0, "lifetime_ps": 82, "percent_of_heat": 3.1}], "heat_capacity_weighted_anharmonic_linewidth_percent_of_frequency": 2.6, "that_linewidth_without_four_phonon_scattering_percent": 1.4, "cubic_forces_at_classical_thermal_displacements_percent_of_harmonic": 27, "four_phonon_percent_of_heat_carrying_phonons_scattering": 8, "tunnelling_percent_of_conductivity": 7}, "ground_state": {"method": "r²SCAN", "program": "dft", "energy_above_hull_meV_per_atom": 12, "magnetic_order": "ferromagnetic"}, "notes_on_the_results": {"notes": ["Its phonons live so long that scattering by electrons, which is left out, may well dominate. So the conductivity may be several times too high, and fall too fast with temperature.", "The conductivity would be 9% higher without four-phonon scattering, and 1% lower in the relaxation-time approximation.", "Our own correction for the longest sound waves, which phono3py's mesh samples poorly, gives 11% of the conductivity.", "The grains' walls are taken to scatter every phonon. The conductivity in grains includes 0.19 W/(m K) of tunnelling, which was calculated again with the walls' scattering added to the modes' widths.", "Tunnelling isn't calculated again for the mean values without four-phonon scattering and with one isotope of each element, but is held at 0.20 W/(m K).", "By the fitted force constants, the lowest optical mode at Γ is 78 cm⁻¹, with 47% of its kinetic energy on In, 43% on Se (24% on Se1 and 19% on Se2) and 10% on Cr; and the lowest mode of the waves that double the cell, at L, is 44 cm⁻¹, moving the atoms mostly across the wavevector, with 67% of its kinetic energy on Se (34% on Se1 and 33% on Se2) and 22% on Cr. A mode can be low because its atoms are heavy, so these shares needn't show which atom is held most loosely.", "A separate calculation of its harmonic spectrum, by frozen waves, found no imaginary mode at its own wavevectors.", "The remaining notes are on the crystal's structure and ground state.", "The ground state's Fermi level lies about 0.8 eV above a gap of about 0.6 eV, with 1 electron between them for every 14 atoms."]}, "run_times": {"this_property": ["Drawing of randomly displaced supercells: 2 s on 4 vCPUs (AMD EPYC).", "r²SCAN single point, 60 runs (spin-polarised): from 54 s (56 atoms, 16 k-points) to 2.8 min (70 atoms, 16 k-points) on 16 vCPUs, summing to 95 min.", "phono3py and FourPhonon, phonon Boltzmann transport with three-phonon scattering and randomly sampled four-phonon processes, after a fit of force constants to given forces (14 atoms, 729 three-phonon q-points): 1.8 min on 16 vCPUs (AMD EPYC).", "Together these used 26 vCPU-hours."]}}